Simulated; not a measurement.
{"formula": "Sc2PdAl", "space_group": "P4/mmm", "property": "relaxed structure and formation energy", "method": {"name": "r²SCAN", "program": "dft", "known_error": "On alloys and other crystals with few anions or none in our tests, it missed measured formation enthalpies by 0.05 eV per atom and volumes by 1.5% on average. Its competing phases and elements may have used one too. Put on one zero, their energies agreed within 0.13 meV per atom in nine of ten, but about one magnetic run in fifty ended in another state."}, "notes": ["A learned potential took the relaxation's first steps, and DFT finished it. No distortion of lower symmetry was looked for, except any that an order of spins or orbitals brings, so the crystal may be unstable against one.", "The hull is built from a list of measured and predicted phases of these elements, in the same method. Most of those were relaxed by a learned potential and then loosely by DFT, which in a few left the potential's cell as it was.", "In our tests the cohesive energies of 22 transition metals missed by 0.4 eV per atom on average, and a compound carries its elements' errors in proportion.", "The states at the Fermi level are averaged over about 0.1 eV.", "The formation energy is relative to hcp Sc (ferromagnetic in r²SCAN, unlike the real metal; the moments lower that metal by about 40 meV per Sc atom), fcc Pd (ferromagnetic in r²SCAN, unlike the real metal; the moments lower that metal by about 10 meV per Pd atom) and fcc Al.", "Our list of phases has no other structure of this formula, so none was compared."], "structure": {"cell": {"a": 3.365, "c": 6.57}, "sites": [["Sc", "2g", 0, 0, 0.2397], ["Pd", "1c", 0.5, 0.5, 0], ["Al", "1d", 0.5, 0.5, 0.5]], "relaxed_in": "r²SCAN", "before_relaxation": {"source": "a calculated one from the Alexandria database", "space_group": "P4/mmm", "cell": {"a": 3.378, "c": 6.586}, "sites": [["Sc", "2g", 0, 0, 0.2416], ["Pd", "1c", 0.5, 0.5, 0], ["Al", "1d", 0.5, 0.5, 0.5]]}}, "values": {"formation_energy_eV_per_atom": -0.697, "energy_above_hull_meV_per_atom": 19, "cohesive_energy_eV_per_atom": 4.63, "band_gap_eV": 0.0, "states_at_fermi_level_per_eV_per_atom": 0.4, "unenhanced_sommerfeld_coefficient_mJ_per_K2_per_mol_of_atoms": 0.95, "density_g_per_cm3": 4.99, "volume_Å3_per_atom": 18.59, "magnetic_order": "none", "dimensions_of_bonding": 3, "is_polar": false, "nearest_neighbours_Å": {"Sc–Pd": 2.85, "Sc–Al": 2.93}, "neighbours": {"Sc": "4 Pd at 2.85 Å, 4 Al at 2.93 Å and 6 Sc (1 at 3.15, 4 at 3.36 and 1 at 3.42 Å)", "Pd": "8 Sc at 2.85 Å and 2 Al at 3.28 Å", "Al": "8 Sc at 2.93 Å and 2 Pd at 3.28 Å"}, "shortest_distances_of_other_pairs_Å": {"Pd–Pd": 3.36, "Al–Al": 3.36}, "lowest_mixture_of_other_formulas": [{"formula": "Sc11Pd4Al9", "space_group": "Cmmm", "share_of_atoms": 0.421, "formation_energy_eV_per_atom": -0.677, "structure_is_from": "Alexandria"}, {"formula": "Sc2Pd", "space_group": "Fd-3m", "share_of_atoms": 0.342, "formation_energy_eV_per_atom": -0.662, "structure_is_from": "the Materials Project"}, {"formula": "Sc6Pd5Al7", "space_group": "P6_3/mcm", "share_of_atoms": 0.237, "formation_energy_eV_per_atom": -0.864, "structure_is_by_analogy": true}], "energy_above_that_mixture_meV_per_atom": 19}, "notes_on_the_results": {"notes": ["The relaxed crystal is itself among the listed phases, one from Alexandria.", "No lower state came from starting with parallel spins."]}, "run_times": {"relaxation_and_ground_state": ["The learned potential PET-MAD, first guess at the structure, which DFT may not use (4 atoms): 13 s on 4 vCPUs (Intel Xeon).", "r²SCAN single point, 4 runs (4 atoms): from 3 s (432 k-points, light settings) to 8 s (432 k-points, spin-polarised, light settings) on 4 vCPUs, summing to 22 s.", "r²SCAN relaxation, 2 runs (4 atoms): 6 s (486 k-points, 5 steps) and 23 s (2,744 k-points, 6 steps) on 4 vCPUs.", "r²SCAN single point with band energies (4 atoms, 576 k-points, bands at 270 k-points): 7 s on 4 vCPUs (Intel Xeon 6975P-C).", "Together these used 4.7 vCPU-minutes."]}}